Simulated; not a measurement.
{"material": "amorphous B₅₅Al₂₆Y₁₉ oxide", "family": "silicate glasses and oxynitrides", "design": {"base": "B", "second": "Al", "second_percent": 26, "third": "Y", "third_percent": 19, "fourth": null, "fourth_percent": 0, "nitrogen": 0}, "nominal_atomic_percent": {"Al": 10.4, "B": 22.0, "O": 60.0, "Y": 7.6}, "method": "One cell of this glass, which learned potentials quenched from the melt and DFT then relaxed. One cell's values scatter about the glass's. Springs kept the hot anions from pairing. So fast a quench leaves more disorder than a real glass has, and the composition may really crystallise or unmix. VASP then calculated the cells in r²SCAN+rVV10 at one k-point, without spin. A cell counts as relaxed if no force is over 0.15 eV/Å. A learned potential proposes how the ions follow a strain or a field, and directions in which it slides are pinned. That can leave one cell's modulus a fifth too high. The moduli are Voigt's averages, an upper bound. Neighbours are counted within 1.32 times the cation's usual distance to its three nearest anions, and their means are over the cations. The mean bond length averages each kind of bond's median. The formation energy is from the elements' crystals and molecules, whose runs had their own cutoff and k-meshes, with no correction. The electrons' responses are plain r²SCAN's. The spectrum is of independent electrons on a finer mesh, with the empty bands raised by HSE06's shift. Tauc's line is fitted where α is 30,000 to 200,000 per cm, and no gap is given where it ends well below the cells' lowest transitions. The index is at 633 nm, from ε∞ in a finite field, with that spectrum's dispersion.", "check_against_measurements": {"summary": "Against measurements on dense films and bulk glasses of oxides and oxynitrides, this method's mean error, and its root-mean-square error in a change, were: density 1% low and 5% (45 cases); Young's modulus 18% low and 21% (29 cases); index 1% high and 3% (34 cases); dielectric constant κ 3% low and 37% (76 cases); Tauc gap 13% low and 23% (31 cases, and 1 with no value). Over amorphous materials of all sorts, they were 1% high and 2% for 50 bond lengths, and 1% high and 13% for 53 coordination numbers. No formation energy or thermal conductivity was compared.", "properties": {"density": {"bar": "met", "least_change_taken_as_resolved": "12%"}, "Young's modulus": {"bar": "missed, with an error in a change of 21% (23% among films), against a bar of 11% and 64% for predicting no change", "least_change_taken_as_resolved": "26%"}, "refractive index": {"bar": "missed, with an error in a change of 4.1% among films, against a bar of 3.5% and 19% for predicting no change", "least_change_taken_as_resolved": "7%"}, "dielectric constant κ": {"bar": "missed, with an error in a change of 37% (45% among films), against a bar of 15% and 90% for predicting no change", "least_change_taken_as_resolved": "57%"}, "Tauc gap": {"bar": "missed, with an error in a change of 23%, against a bar of 9% and 39% for predicting no change", "least_change_taken_as_resolved": "26%"}, "mean bond length": {"bar": "missed, with an error in a change of 2.7% among films, against a bar of 2% and 22% for predicting no change", "least_change_taken_as_resolved": "4%"}, "mean coordination number": {"bar": "missed, with an error in a change of 13% (15% among films), against a bar of 10% and 69% for predicting no change", "least_change_taken_as_resolved": "17%"}}}, "atoms_in_the_cell": {"Al": 10, "B": 22, "O": 60, "Y": 8}, "density_g_per_cm3": 3.324, "youngs_modulus_gpa": 103.052, "mean_coordination": 4.35, "mean_bond_length_angstrom": 1.822, "formation_energy_ev_per_atom": -3.022, "static_dielectric_constant": 9.02, "refractive_index": 1.694, "tauc_gap_ev": 6.755, "bulk_modulus_gpa": 70.686, "shear_modulus_gpa": 40.991, "electronic_dielectric_constant": 2.825, "hse06_gap_between_levels_at_gamma_ev": 6.545, "failures": [], "structure_from_the_learned_potential": {"cubic_cell_side_angstrom": 10.275, "positions_angstrom": {"Al": [[5.965, 9.039, 4.839], [4.275, 3.822, 5.807], [7.086, 1.056, 6.768], [0.901, 5.335, 8.185], [8.686, 2.212, 4.438], [5.304, 6.381, 0.802], [3.351, 10.167, 2.098], [6.852, 3.997, 4.771], [3.049, 9.736, 8.023], [9.76, 5.011, 5.345]], "B": [[4.902, 9.142, 10.226], [1.041, 1.417, 0.973], [8.187, 0.517, 2.144], [0.39, 2.885, 7.067], [7.206, 4.22, 10.034], [1.003, 6.461, 3.478], [8.935, 6.858, 7.363], [2.608, 7.363, 1.85], [9.389, 6.176, 10.009], [4.26, 7.131, 5.884], [0.773, 0.049, 9.362], [4.701, 0.959, 6.192], [7.073, 7.598, 2.98], [4.82, 4.523, 2.976], [0.45, 8.645, 7.609], [3.631, 1.594, 3.962], [3.227, 6.34, 9.774], [2.231, 5.573, 6.082], [9.41, 1.148, 6.948], [5.084, 2.565, 8.341], [1.007, 1.343, 4.123], [7.328, 8.543, 7.162]], "O": [[7.726, 1.487, 3.039], [7.314, 8.411, 5.811], [4.263, 9.124, 9.055], [8.526, 1.538, 7.912], [8.856, 7.185, 0.431], [2.221, 2.048, 4.137], [3.911, 4.412, 3.999], [5.767, 4.845, 5.767], [9.694, 6.257, 8.607], [0.925, 5.801, 6.474], [9.775, 8.001, 6.867], [7.177, 9.702, 7.831], [10.068, 3.396, 5.989], [5.287, 2.452, 9.656], [9.104, 9.858, 2.407], [1.815, 6.335, 2.332], [5.858, 0.29, 5.61], [2.676, 4.348, 6.265], [4.85, 7.072, 7.043], [3.744, 0.164, 3.816], [8.299, 7.11, 3.382], [6.283, 6.716, 2.303], [6.706, 5.436, 0.123], [1.745, 8.726, 7.223], [6.133, 4.066, 3.122], [4.383, 4.978, 1.764], [0.465, 1.488, 7.116], [4.469, 5.946, 9.485], [7.693, 7.43, 7.97], [6.723, 8.879, 3.299], [0.092, 0.801, 0.037], [4.038, 2.14, 2.666], [2.958, 6.64, 5.596], [8.498, 4.23, 4.153], [8.647, 5.893, 6.407], [2.81, 8.495, 2.525], [7.297, 2.51, 5.579], [0.888, 0.048, 4.503], [4.326, 2.075, 5.256], [4.673, 3.669, 7.665], [1.87, 0.627, 1.623], [7.567, 0.553, 0.877], [2.026, 0.339, 9.106], [3.607, 0.103, 6.505], [7.604, 3.371, 0.794], [0.724, 7.61, 4.096], [0.584, 5.221, 3.883], [7.606, 3.991, 8.771], [9.675, 4.989, 0.333], [3.307, 7.156, 0.683], [4.664, 10.118, 0.941], [5.4, 1.476, 7.462], [2.072, 6.074, 9.18], [8.841, 0.612, 5.8], [10.268, 9.312, 8.772], [0.638, 3.593, 8.231], [4.594, 7.988, 4.863], [10.264, 2.116, 3.689], [5.89, 8.178, 0.184], [0.911, 2.763, 1.032]], "Y": [[7.926, 9.006, 9.956], [6.046, 5.511, 7.882], [2.172, 3.777, 2.667], [8.112, 5.3, 2.099], [9.367, 2.817, 9.758], [5.869, 1.964, 1.397], [2.475, 8.917, 4.891], [9.223, 8.945, 4.36]]}}, "structure_relaxed_by_dft": {"cubic_cell_side_angstrom": 10.287, "positions_angstrom": {"Al": [[5.974, 9.06, 4.833], [4.279, 3.829, 5.828], [7.102, 1.056, 6.775], [0.898, 5.343, 8.195], [8.694, 2.212, 4.433], [5.311, 6.391, 0.807], [3.353, 10.176, 2.101], [6.869, 4.008, 4.796], [3.057, 9.742, 8.029], [9.773, 5.005, 5.35]], "B": [[4.902, 9.142, 10.238], [1.052, 1.423, 0.978], [8.201, 0.506, 2.145], [0.4, 2.884, 7.069], [7.196, 4.213, 10.046], [1.007, 6.465, 3.488], [8.941, 6.859, 7.368], [2.614, 7.373, 1.854], [9.397, 6.191, 10.019], [4.266, 7.138, 5.876], [0.773, 0.045, 9.376], [4.713, 0.966, 6.204], [7.085, 7.614, 2.977], [4.827, 4.545, 3.0], [0.447, 8.654, 7.615], [3.635, 1.61, 3.971], [3.225, 6.342, 9.787], [2.232, 5.588, 6.088], [9.427, 1.144, 6.958], [5.1, 2.567, 8.358], [1.007, 1.348, 4.123], [7.33, 8.55, 7.161]], "O": [[7.73, 1.474, 3.046], [7.313, 8.416, 5.808], [4.263, 9.124, 9.065], [8.542, 1.543, 7.924], [8.861, 7.205, 0.423], [2.219, 2.064, 4.138], [3.915, 4.424, 4.024], [5.771, 4.851, 5.783], [9.703, 6.266, 8.612], [0.921, 5.812, 6.481], [9.778, 8.014, 6.871], [7.188, 9.711, 7.832], [10.092, 3.389, 5.982], [5.309, 2.459, 9.676], [9.125, 9.862, 2.409], [1.821, 6.34, 2.335], [5.87, 0.297, 5.611], [2.688, 4.367, 6.294], [4.85, 7.072, 7.041], [3.745, 0.176, 3.818], [8.314, 7.119, 3.376], [6.291, 6.732, 2.301], [6.702, 5.433, 0.131], [1.744, 8.742, 7.229], [6.147, 4.099, 3.146], [4.379, 5.002, 1.786], [0.473, 1.483, 7.125], [4.47, 5.943, 9.502], [7.695, 7.433, 7.975], [6.736, 8.899, 3.295], [0.099, 0.811, 0.039], [4.049, 2.166, 2.677], [2.96, 6.648, 5.584], [8.513, 4.227, 4.159], [8.658, 5.892, 6.405], [2.809, 8.509, 2.529], [7.314, 2.513, 5.588], [0.892, 0.052, 4.521], [4.326, 2.086, 5.274], [4.689, 3.668, 7.676], [1.875, 0.634, 1.637], [7.586, 0.55, 0.869], [2.03, 0.322, 9.118], [3.614, 0.105, 6.515], [7.606, 3.367, 0.798], [0.732, 7.619, 4.103], [0.59, 5.222, 3.893], [7.608, 3.998, 8.78], [9.67, 4.998, 0.335], [3.307, 7.174, 0.68], [4.668, 10.121, 0.945], [5.418, 1.476, 7.475], [2.066, 6.064, 9.202], [8.845, 0.611, 5.811], [10.273, 9.319, 8.785], [0.62, 3.605, 8.238], [4.603, 8.009, 4.862], [10.267, 2.105, 3.678], [5.899, 8.182, 0.187], [0.928, 2.773, 1.034]], "Y": [[7.944, 9.02, 9.957], [6.054, 5.533, 7.902], [2.191, 3.791, 2.657], [8.105, 5.297, 2.107], [9.371, 2.828, 9.775], [5.881, 1.952, 1.402], [2.479, 8.934, 4.902], [9.245, 8.952, 4.368]]}}, "run_times": ["melt and quench on the learned potential PET-MAD-S 1.6 (with VASP's single points, to correct its pressure), 6 runs (100 atoms): 7,512 to 9,359 s each on 4 vCPUs (AMD EPYC).", "r²SCAN+rVV10 relaxation in VASP, 6 runs (100 atoms): 289 to 448 s each on 16 vCPUs (AMD EPYC, Intel Xeon).", "r²SCAN response to a field in VASP, 4 runs (100 atoms): 852 to 1,066 s each on 16 vCPUs (AMD EPYC, Intel Xeon).", "r²SCAN+rVV10 force constants in VASP, 4 runs (100 atoms): 398 to 530 s each on 16 vCPUs (AMD EPYC, Intel Xeon).", "r²SCAN+rVV10 elastic constants in VASP, 6 runs (100 atoms): 588 to 1,142 s each on 16 vCPUs (AMD EPYC, Intel Xeon).", "HSE06 levels in VASP, 4 runs (100 atoms): 97 to 204 s each on 16 vCPUs (AMD EPYC, Intel Xeon).", "r²SCAN optical spectrum in VASP, 4 runs (100 atoms): 503 to 747 s each on 16 vCPUs (AMD EPYC, Intel Xeon)."]}